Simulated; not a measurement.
{"formula": "Mn3TiO6", "space_group": "P1", "property": "refractive index and optical absorption", "method": {"name": "r²SCAN+U by independent particles, moved to HSE06's gap, without excitons, local fields, phonons or spin–orbit coupling", "program": "dft", "known_error": "We have no test on magnets, and in our tests on 54 other crystals with direct gaps over 1.2 eV, it missed the refractive index measured below the gap by 3% on average."}, "notes": ["HSE06 can hold up moments and open a false gap in a compound that is really a metal, as many with one d electron or a mixed valence are.", "The onsets share the error of HSE06's gap. In our tests on 44 magnetic insulators of 3d metals, HSE06 missed the measured gap, mostly an edge of absorption, by 0.7 eV on average, and was usually too wide.", "Coordinates of k are in the reciprocal axes of the conventional cell.", "The remaining notes are on the crystal's structure and ground state.", "In our tests on oxides, the gap in r²SCAN with a U missed measured ones by 0.5 eV on average, and was about as often too wide as too narrow.", "r²SCAN+U can choose the wrong magnetic order, or give one to a crystal that really has none.", "With a U, an order of the d orbitals can distort a crystal far more than it really does."], "caution": "Some of these results are doubtful; see the notes after them.", "values": {"refractive_index_at_long_wavelengths": 2.58, "electronic_permittivity": 6.64, "refractive_index_at_589_nm": 2.86, "refractive_index_at_589_nm_by_polarisation": {"at 25° from b": 2.64, "at 16° from a": 2.82, "at 31° from c": 3.11}, "birefringence_at_long_wavelengths": 0.199, "birefringence_at_589_nm": 0.464, "abbe_number": null, "onset_of_direct_absorption_at_1_per_μm_eV": 1.58, "onset_above_band_gap_eV": 0.17, "onset_of_direct_absorption_at_10_per_μm_eV": 1.63, "direct_absorption_at_589_nm_per_μm": 14, "efficiency_of_an_ideal_solar_cell_0.5_μm_thick_by_direct_absorption_percent": 26.6}, "structure": {"cell": {"a": 6.001, "b": 6.006, "c": 6.075, "alpha": 93.05, "beta": 91.7, "gamma": 91.95}, "sites": [["Mn", "1a", 0, 0, 0], ["Mn", "1a", 0.1125, 0.1483, 0.5004], ["Mn", "1a", 0.2653, 0.6188, 0.8072], ["Mn", "1a", 0.4765, 0.3258, 0.1616], ["Mn", "1a", 0.5952, 0.8406, 0.2829], ["Mn", "1a", 0.7535, 0.5136, 0.6513], ["Ti", "1a", 0.0364, 0.5776, 0.2371], ["Ti", "1a", 0.5455, 0.0715, 0.7313], ["O", "1a", 0.1025, 0.2783, 0.1261], ["O", "1a", 0.144, 0.5069, 0.5248], ["O", "1a", 0.2282, 0.9957, 0.775], ["O", "1a", 0.3358, 0.6624, 0.117], ["O", "1a", 0.4132, 0.1157, 0.4198], ["O", "1a", 0.4971, 0.3969, 0.8115], ["O", "1a", 0.5959, 0.7785, 0.628], ["O", "1a", 0.6526, 0.0451, 0.0196], ["O", "1a", 0.739, 0.5097, 0.3112], ["O", "1a", 0.8365, 0.2064, 0.6467], ["O", "1a", 0.9594, 0.6761, 0.9139], ["O", "1a", 0.9754, 0.8925, 0.3035]], "relaxed_in": "r²SCAN+U (U = 1.7 eV on Mn and 1.4 eV on Ti)", "starting_structure": "a calculated one from the Alexandria database"}, "ground_state": {"method": "r²SCAN+U", "program": "dft", "energy_above_hull_meV_per_atom": 74, "magnetic_order": "ferromagnetic"}, "notes_on_the_results": {"notes": ["Every transition is moved up by 1.00 eV, which makes the least direct gap 1.58 eV, as in HSE06. The band gap in HSE06 is 1.40 eV, and without phonons nothing is absorbed between the two.", "The transition across r²SCAN+U's least direct gap, at a point near k = (0.19, 0.42, 0.29), is weak: its Kane energy 2|p|²/m is 0.07 eV, as a mean over polarisations. No transition at that point up to 3.0 eV higher has a mean Kane energy of 1 eV. But absorption is strong just above that gap, so the transition across the least direct gap doesn't describe the edge.", "The polarisations' onsets lie close together: their spread, from where one reaches 1 per μm to where all do, is 0.01 eV.", "Up to 9 eV, the mean ε₂, smoothed by 0.1 eV, has peaks of 4.3 at 1.8 eV, 4.5 at 2.3 eV, 3.8 at 3.7 eV and 5.1 at 7.4 eV.", "Light of 589 nm lies above the direct gap, so the index there is the real part of a complex one, which we haven't tested and which can change fast with the wavelength. The mean index doesn't rise from 656 nm to 486, where it is 2.78 and 2.27, so it has no Abbe number.", "Sunlight (AM1.5G) offers 32.7 mA/cm² above the band gap of 1.40 eV, of which a film 500 nm thick on a mirror, with no reflection at its front, absorbs 26.2 by direct transitions. With only the radiative loss of a perfect absorber with that gap, a film's efficiency would be 26.6%. That is as uncertain as the absorption near the edge.", "The shift exceeds the gap that it corrects, so the strength of the absorption near the edge is uncertain. Where that absorption is strong, the index is uncertain too, even at long wavelengths. In a magnet one shift for all transitions is crude, and those within an ion's own shell, which colour many such crystals, are missing.", "The remaining notes are on the crystal's structure and ground state.", "The crystal's relaxation began in space group R-3 with 20 atoms in the primitive cell, and didn't keep that symmetry.", "The gap depends on the magnetic order: on the k-points of the final runs in r²SCAN+U, an order with opposed spins at +7.5 meV per Mn has a gap about 0.3 eV wider than the given order's."]}, "run_times": {"this_property": ["HSE06 single point with band energies (20 atoms, 36 k-points, bands at 9 k-points, spin-polarised): 1.8 min on 16 vCPUs (AMD EPYC).", "r²SCAN+U single point with independent-particle optics (20 atoms, 180 k-points, 45-point k-mesh for the optics, 198 bands, k·p interpolation between the k-points, spin-polarised): 2.4 min on 16 vCPUs (AMD EPYC).", "r²SCAN+U single point with independent-particle optics (20 atoms, 180 k-points, 1 k-point for the optics, 65 empty bands, spin-polarised): 2.5 min on 16 vCPUs (AMD EPYC).", "Together these used 1.8 vCPU-hours."]}}